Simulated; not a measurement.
{"formula": "ZrTiN2", "space_group": "R-3m", "property": "surface energy and work function", "of": {"face": "(1 0 -1 1)", "termination": "half a plane of Ti, with N at 0.68 Å beneath it as cut"}, "method": {"name": "r²SCAN on a slab", "program": "dft", "known_error": "In our r²SCAN tests, work functions were 0.2 eV too low on average and up to 0.7 (37 faces of 16 crystals), and five elements' mean surface energies within 21% of measurement; compounds' are untested."}, "notes": ["The surface stress is rough: in our test on one face of a metal, it went from 0.8 to 1.9 N/m with the mesh and the thickness.", "The cut leaves half of one plane on each side, and a face that ends in a whole plane can have very different values.", "The slab is bare and stoichiometric. A learned potential (PET-OMat) chose its cut and starting positions, from which r²SCAN relaxed it. A reconstruction may have been missed, and no other thickness was tried."], "caution": "The crystal's structure or ground state is in some doubt; see the notes after the results.", "values": {"surface_energy_J_per_m2": 2.37, "work_function_eV": 3.3, "tensile_surface_stress_averaged_over_directions_N_per_m": 0.2, "outer_atoms_move_out_from_slab_middle_A": {"Ti": -0.34}}, "structure": {"cell": {"a": 3.129, "c": 15.261}, "sites": [["Zr", "3a", 0, 0, 0], ["Ti", "3b", 0, 0, 0.5], ["N", "6c", 0, 0, 0.2445]], "relaxed_in": "r²SCAN", "starting_structure": "a calculated one from the Materials Project", "slab": {"atoms": 48, "thickness_A": 16.0, "surface_cell": {"a": 5.4, "b": 6.26, "gamma": 73.2}}}, "ground_state": {"method": "r²SCAN", "program": "dft", "energy_above_hull_meV_per_atom": 60, "magnetic_order": "none"}, "notes_on_the_results": {"notes": ["The cut breaks 18.6 Ti–N (2.16 Å), 18.6 Ti–Ti (3.13 Å), 18.6 Zr–Ti (3.12 Å), 12.4 Zr–N (2.26 Å) and 12.4 Zr–Zr (3.13 Å) bonds per nm², for the two new faces together.", "Another cut of this face gives 2.42 J/m², as the mean of its two sides.", "Another cut of this face gives 2.43 J/m².", "The remaining notes are on the crystal's structure and ground state.", "Learned potentials relaxed some other structures of this formula and put them higher, and DFT didn't calculate them, so one may still be lower."]}, "run_times": {"this_property": ["The learned potential PET-OMat, first guess at the structure, which DFT may not use (4 atoms): 10 s on 4 vCPUs (AMD EPYC).", "The learned potential PET-OMat, screening and relaxations of candidate slabs, 3 runs (at most 112 atoms): from 27 s (1 face) to 56 s (12 faces) on 16 vCPUs (Intel Xeon), summing to 1.9 min.", "r²SCAN relaxation in a fixed cell (28 atoms, 72 k-points, cell with vacuum, 6 steps): 25 s on 16 vCPUs (AMD EPYC).", "r²SCAN single point (28 atoms, 162 k-points, cell with vacuum): 21 s on 16 vCPUs (AMD EPYC).", "r²SCAN single point (4 atoms, 4,860 k-points): 37 s on 4 vCPUs (Intel Xeon 6975P-C).", "r²SCAN relaxation in a fixed cell, 5 runs (cell with vacuum, 6 steps): from 28 s (24 atoms, 84 k-points) to 2.0 min (48 atoms, 42 k-points) on 16 vCPUs, summing to 6.1 min.", "r²SCAN single point, 7 runs: from 22 s (8 atoms, 2,340 k-points) to 98 s (24 atoms, 198 k-points, cell with vacuum) on 16 vCPUs, summing to 6.0 min.", "r²SCAN single point (4 atoms, 4,950 k-points): 63 s on 4 vCPUs (Intel Xeon).", "Together these used 4.1 vCPU-hours.", "These runs were for 6 cuts of its faces together."]}}